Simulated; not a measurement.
{"formula": "Ti4Mo2C3As3", "space_group": "C2/c", "property": "relaxed structure and formation energy", "method": {"name": "r²SCAN", "program": "dft", "known_error": "On compounds other than oxides and halides in our tests, it missed measured formation enthalpies by 0.06 eV per atom and volumes by 1.6% on average. Its competing phases and elements may have used any of our builds. Put on one zero, their energies agreed within 0.13 meV per atom in nine of ten, but about one magnetic run in fifty ended in another state."}, "notes": ["A learned potential took the relaxation's first steps, and DFT finished it. No distortion of lower symmetry was looked for, except any that an order of spins or orbitals brings, so the crystal may be unstable against one.", "The hull is built from a list of measured and predicted phases of these elements, in the same method. Most of those were relaxed by a learned potential and then loosely by DFT, which in a few left the potential's cell as it was.", "In our tests the cohesive energies of 22 transition metals missed by 0.4 eV per atom on average, and a compound carries its elements' errors in proportion.", "The states at the Fermi level are averaged over about 0.1 eV.", "A label such as Ti1 counts that element's sites, in the structure's order.", "The formation energy is relative to ω-Ti (lower in r²SCAN than its usual form), bcc Mo, graphite and black As (not its usual form).", "Our list of phases has no other structure of this formula, so none was compared."], "structure": {"cell": {"a": 9.686, "b": 5.609, "c": 12.1, "beta": 105.45}, "sites": [["Ti", "8f", 0.1157, 0.0816, 0.0973], ["Ti", "8f", 0.2167, 0.0846, 0.4027], ["Mo", "8f", 0.0566, 0.4145, 0.9122], ["C", "4c", 0.25, 0.25, 0], ["C", "8f", 0.0854, 0.2433, 0.4999], ["As", "4e", 0, 0.9132, 0.25], ["As", "8f", 0.1654, 0.418, 0.2508]], "relaxed_in": "r²SCAN", "before_relaxation": {"source": "a calculated one from the Open Quantum Materials Database", "space_group": "C2/c", "cell": {"a": 9.682, "b": 5.598, "c": 12.216, "beta": 105.28}, "sites": [["Ti", "8f", 0.1154, 0.0812, 0.0966], ["Ti", "8f", 0.2167, 0.0852, 0.4034], ["Mo", "8f", 0.0573, 0.4137, 0.9122], ["C", "4c", 0.25, 0.25, 0], ["C", "8f", 0.0848, 0.2453, 0.4999], ["As", "4e", 0, 0.9148, 0.25], ["As", "8f", 0.166, 0.4182, 0.2507]]}}, "values": {"formation_energy_eV_per_atom": -0.802, "energy_above_hull_meV_per_atom": 0, "cohesive_energy_eV_per_atom": 5.92, "band_gap_eV": 0.0, "states_at_fermi_level_per_eV_per_atom": 0.32, "unenhanced_sommerfeld_coefficient_mJ_per_K2_per_mol_of_atoms": 0.76, "density_g_per_cm3": 6.75, "volume_Å3_per_atom": 13.2, "magnetic_order": "none", "dimensions_of_bonding": 3, "is_polar": false, "nearest_neighbours_Å": {"Mo–C": 2.1, "Ti–C": 2.14, "Ti–As": 2.58}, "neighbours": {"Ti1 and Ti2": "3 C at 2.14 to 2.19 Å, 3 As at 2.58 to 2.60 Å, 4 Mo (1 at 2.85 and 3 at 3.21 to 3.27 Å) and 5 Ti at 2.93 to 3.25 Å [TiC₃As₃ octahedron, angles 77 to 96°]", "Mo": "3 C (1 at 2.10 and 2 at 2.17 Å), 3 As (1 at 2.63, 1 at 2.64 and 1 at 2.67 Å), 1 Mo at 2.81 Å and 8 Ti (2 at 2.85 and 6 at 3.21 to 3.27 Å) [MoC₃As₃ octahedron, angles 74 to 100°]", "C1": "2 Mo at 2.10 Å and 4 Ti at 2.19 Å", "C2": "4 Ti (1 at 2.14, 1 at 2.15 and 2 at 2.19 Å) and 2 Mo at 2.17 Å", "As1 and As2": "4 Ti at 2.58 to 2.60 Å and 2 Mo at 2.63 to 2.67 Å"}, "lowest_mixture_of_other_formulas": [{"formula": "Ti2MoC3", "space_group": "P6_3/mmc", "share_of_atoms": 0.5, "formation_energy_eV_per_atom": -0.761, "structure_is_from": "our own calculations"}, {"formula": "TiAs", "space_group": "P6_3/mmc", "share_of_atoms": 0.333, "formation_energy_eV_per_atom": -1.06, "structure_is_from": "the Materials Project"}, {"formula": "Mo5As4", "space_group": "I4/m", "share_of_atoms": 0.107, "formation_energy_eV_per_atom": -0.315, "structure_is_from": "the Materials Project"}, {"formula": "Mo2As3", "space_group": "C2/m", "share_of_atoms": 0.059, "formation_energy_eV_per_atom": -0.299, "structure_is_from": "the Materials Project"}], "energy_above_that_mixture_meV_per_atom": -16}, "notes_on_the_results": {"notes": ["Through its 3 C and 3 As, each Ti shares a face with 1 Ti, edges with 5 Ti and 4 Mo, and corners with 5 Ti (Ti–C/As–Ti 136 to 180°) and 4 Mo. Through its 3 C and 3 As, Mo shares a face with 1 Mo, edges with 8 Ti and 1 Mo, and corners with 8 Ti and 1 Mo (Mo–C–Mo 180°).", "The relaxed crystal is itself among the listed phases, one from OQMD.", "No lower state came from starting with parallel or opposed spins."]}, "run_times": {"relaxation_and_ground_state": ["The learned potential PET-MAD, first guess at the structure, which DFT may not use (24 atoms): 12 s on 4 vCPUs (AMD EPYC).", "r²SCAN single point (24 atoms, 32 k-points, spin-polarised): 20 s on 4 vCPUs (AMD EPYC).", "r²SCAN single point, 11 runs: from 9 s (24 atoms, 120 k-points, light settings) to 51 s (48 atoms, 60 k-points, spin-polarised, light settings) on 16 vCPUs, summing to 5.5 min.", "r²SCAN relaxation (24 atoms, 144 k-points, 5 steps): 22 s on 16 vCPUs (AMD EPYC).", "r²SCAN single point with band energies (24 atoms, 144 k-points, bands at 219 k-points): 44 s on 16 vCPUs (AMD EPYC).", "Together these used 1.8 vCPU-hours."]}}